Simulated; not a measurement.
{"formula": "Ca3Ni6RuB2", "space_group": "R-3m", "property": "optical response and colour of a metal", "method": {"name": "r²SCAN", "program": "dft", "known_error": "In our tests on 21 metals, its reflectance near 633 nm missed the measured one by 4 percentage points in the median, but by 19 to 28 in copper, TiN and AuAl₂, and in an earlier test by 38 in VN."}, "notes": ["The spectrum is that of independent particles, without local fields or spin–orbit coupling. The free electrons' damping isn't calculated, but taken as 0.1 eV. The transitions between bands are smeared by 0.1 eV, and their lifetimes, which would smooth peaks and dips, are left out.", "A reflectance is a flat surface's at normal incidence, and the colour is that of its mirror reflection in daylight. They and ε are means over polarisations. The film is free-standing and has that mean ε, and the sunlight is AM1.5G. The sphere is far smaller than the wavelength, and a value for a range is a mean over photon energy.", "The lowest plasmon is taken as the first energy at which ε₁ rises through zero with an ε₂ under 2, or under 5 if that zero is sharp. The strongest peak of energy loss can lie far higher. Over 8 eV ε₁ often grazes zero, so the plasmon can be many eV wide, and another zero could have counted. Its energy hasn't been tested against measurement."], "values": {"unscreened_plasma_energy_of_free_electrons_eV": 2.96, "least_unscreened_plasma_energy_over_polarisations_eV": 2.58, "polarisation_of_plasmon_and_onset": "along c", "lowest_plasmon_eV": 9.61, "interband_onset_eV": null, "reflectance_percent": {"450 nm": 50, "550 nm": 52, "633 nm": 60, "650 nm": 61}, "permittivity_at_633_nm": {"ε1": -7.2, "ε2": 16}, "interband_ε2": {"0.5 eV": 65, "0.75 eV": 63, "1 eV": 38, "1.25 eV": 29, "1.5 eV": 24, "2 eV": 15, "3 eV": 9.9, "5 eV": 7.2}, "plasmonic_quality_−ε1/ε2_at_633_nm": 0.43, "colour_CIELAB": {"L*": 78, "a*": 4, "b*": 4, "C*": 6}, "sunlight_absorbed_by_an_opaque_piece_percent": 40, "daylight_through_a_10_nm_film_percent": 31, "width_of_hyperbolic_range_eV": 0.0, "absorption_of_a_small_sphere_in_water_um2_per_um3": {"400 to 700 nm": 20, "700 to 1350 nm": 5.0}, "mean_interband_ε2_from_800_to_2500_nm": 44}, "structure": {"cell": {"a": 5.102, "c": 21.534}, "sites": [["Ca", "3a", 0, 0, 0], ["Ca", "6c", 0, 0, 0.146], ["Ni", "18h", 0.1617, 0.8383, 0.3969], ["Ru", "3b", 0, 0, 0.5], ["B", "6c", 0, 0, 0.3308]], "relaxed_in": "r²SCAN", "starting_structure": "a calculated one, made by putting other elements into a structure from the Materials Project or the Crystallography Open Database and relaxing it with the learned potential PET-OMat"}, "ground_state": {"method": "r²SCAN", "program": "dft", "energy_above_hull_meV_per_atom": 42, "magnetic_order": "none"}, "notes_on_the_results": {"notes": ["The free electrons' plasma energy is 2.96 eV (2.6 across c and 3.6 along c). The plasmon is given for light polarised along c, where the crystal conducts best. With the transitions between bands, the lowest plasmon lies at 9.61 eV, where that polarisation's ε₁ rises through zero and ε₂, with the free electrons' part, is 1.4.", "For light polarised along c, the ε₂ of the transitions between bands is already over 1 at 0.3 eV, the lowest energy that is looked at, so no onset is given. A clear window, in which it stays under 1 just above the plasmon, is looked for only where the plasmon lies under 5 eV.", "At 633 nm, depending on the polarisation, it reflects 58% across c and 65% along c, a contrast of 7 points.", "The absorption of a small sphere of it in water has no strong, clear peak between 0.5 and 5 eV, but rises to 66 μm² per μm³ by 5 eV. The sphere's plasmon needs ε₁ near −3.5 and a small ε₂.", "From 3.69 eV to 4.48 eV, ε₁ is negative for one polarisation and positive for another, and that is the widest of several such stretches. But to count as hyperbolic it has to be larger in size than ε₂ in both, and no such range is 0.05 eV wide. Within that stretch it comes nearest at 4.08 eV, where ε is 0.87 + 8.1i across c and −2.0 + 6.5i along c."]}, "run_times": {"this_property": ["r²SCAN single point with independent-particle optics (12 atoms, 392 k-points, 182 bands, k·p interpolation between the k-points): 97 s on 4 vCPUs (AMD EPYC)."]}}